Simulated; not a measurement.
{"series": "decomposition of an adsorbed fragment, as the top layers change (reaction: SiH₂* → SiH* + H*; crystal: Si; face: (001)-2×1; cover of the other sites: none; site: neighbouring atoms of two dimers in one row, bridged)", "what_changes": "the top layers", "about": "These values are gathered from the members' own records, and the series may have further members that aren't given here. A pair of members is compared in the methods that have both. The methods disagree on it if two put it in opposite orders, each by more than any stated margin, and it's otherwise too close to tell if one is within that margin. Signs are counted likewise. A percentage is null where the mean size is within the margin. Agreement between methods doesn't show that they're right.", "quantities": [{"quantity": "the barrier from the lowest earlier minimum on the surface to the saddle, in eV", "methods_and_checks": ["Plane-wave PAW DFT on slabs in the DFT code, with no zero-point terms. A learned potential proposed the structures, r²SCAN+rVV10 converged them, and any other method is a single point on those. This sort of step missed our check against measurements. Against a barrier that we estimated from the measured lifetime of SiH₃ on Si(001) and an assumed prefactor, with zero-point terms added and the lowest of our mechanisms, r²SCAN+rVV10 was 0.34 eV too low (36% of its size). On the same structures the error was 0.34 eV (37%) in HSE06-D3(BJ), 0.53 eV (56%) in rev-vdW-DF2, 0.40 eV (43%) in RPBE. RPBE has no dispersion term, so can put a state that dispersion binds, as it does a large adsorbed molecule, far too high. The methods' agreement is therefore also counted without it."], "members": [{"member": "the crystal's own, bridging neighbouring atoms of two dimers in one row (Si and Si)", "note": "Its own record lists a doubt.", "r²SCAN+rVV10": 1.02, "HSE06-D3(BJ)": 1.14, "rev-vdW-DF2": 0.75, "RPBE": 0.79}, {"member": "with its top layer of Ge, bridging neighbouring atoms of two dimers in one row (Ge and Ge)", "r²SCAN+rVV10": 1.21, "HSE06-D3(BJ)": 1.25, "rev-vdW-DF2": 1.15, "RPBE": 1.21}], "agreement": {"margin": 0.03, "all methods but RPBE": {"on_each_member's_sign": {"agree": 2, "disagree": 0}, "on_each_pair's_order": {"agree": 1, "disagree": 0}}, "all methods": {"on_each_member's_sign": {"agree": 2, "disagree": 0}, "on_each_pair's_order": {"agree": 1, "disagree": 0}}, "HSE06-D3(BJ) against r²SCAN+rVV10": {"on_each_member's_sign": {"agree": 2, "disagree": 0}, "on_each_pair's_order": {"agree": 1, "disagree": 0}, "mean_difference": 0.08, "mean_absolute_difference_as_percent_of_the_mean_size": 7.2, "mean_absolute_difference_in_changes_between_members_as_percent_of_their_mean_size": 42.1}, "rev-vdW-DF2 against r²SCAN+rVV10": {"on_each_member's_sign": {"agree": 2, "disagree": 0}, "on_each_pair's_order": {"agree": 1, "disagree": 0}, "mean_difference": -0.165, "mean_absolute_difference_as_percent_of_the_mean_size": 14.8, "mean_absolute_difference_in_changes_between_members_as_percent_of_their_mean_size": 110.5}, "RPBE against r²SCAN+rVV10": {"on_each_member's_sign": {"agree": 2, "disagree": 0}, "on_each_pair's_order": {"agree": 1, "disagree": 0}, "mean_difference": -0.115, "mean_absolute_difference_as_percent_of_the_mean_size": 10.3, "mean_absolute_difference_in_changes_between_members_as_percent_of_their_mean_size": 121.1}}}, {"quantity": "the largest rise on the whole way from the reactants to the products, any desorption included, in eV", "methods_and_checks": ["Plane-wave PAW DFT on slabs in the DFT code, with no zero-point terms. A learned potential proposed the structures, r²SCAN+rVV10 converged them, and any other method is a single point on those. This sort of step missed our check against measurements. Against a barrier that we estimated from the measured lifetime of SiH₃ on Si(001) and an assumed prefactor, with zero-point terms added and the lowest of our mechanisms, r²SCAN+rVV10 was 0.34 eV too low (36% of its size). On the same structures the error was 0.34 eV (37%) in HSE06-D3(BJ), 0.53 eV (56%) in rev-vdW-DF2, 0.40 eV (43%) in RPBE. RPBE has no dispersion term, so can put a state that dispersion binds, as it does a large adsorbed molecule, far too high. The methods' agreement is therefore also counted without it."], "members": [{"member": "the crystal's own, bridging neighbouring atoms of two dimers in one row (Si and Si)", "note": "Its own record lists a doubt.", "r²SCAN+rVV10": 1.02, "HSE06-D3(BJ)": 1.14, "rev-vdW-DF2": 0.75, "RPBE": 0.79}, {"member": "with its top layer of Ge, bridging neighbouring atoms of two dimers in one row (Ge and Ge)", "r²SCAN+rVV10": 1.21, "HSE06-D3(BJ)": 1.25, "rev-vdW-DF2": 1.15, "RPBE": 1.21}], "agreement": {"margin": 0.03, "all methods but RPBE": {"on_each_member's_sign": {"agree": 2, "disagree": 0}, "on_each_pair's_order": {"agree": 1, "disagree": 0}}, "all methods": {"on_each_member's_sign": {"agree": 2, "disagree": 0}, "on_each_pair's_order": {"agree": 1, "disagree": 0}}, "HSE06-D3(BJ) against r²SCAN+rVV10": {"on_each_member's_sign": {"agree": 2, "disagree": 0}, "on_each_pair's_order": {"agree": 1, "disagree": 0}, "mean_difference": 0.08, "mean_absolute_difference_as_percent_of_the_mean_size": 7.2, "mean_absolute_difference_in_changes_between_members_as_percent_of_their_mean_size": 42.1}, "rev-vdW-DF2 against r²SCAN+rVV10": {"on_each_member's_sign": {"agree": 2, "disagree": 0}, "on_each_pair's_order": {"agree": 1, "disagree": 0}, "mean_difference": -0.165, "mean_absolute_difference_as_percent_of_the_mean_size": 14.8, "mean_absolute_difference_in_changes_between_members_as_percent_of_their_mean_size": 110.5}, "RPBE against r²SCAN+rVV10": {"on_each_member's_sign": {"agree": 2, "disagree": 0}, "on_each_pair's_order": {"agree": 1, "disagree": 0}, "mean_difference": -0.115, "mean_absolute_difference_as_percent_of_the_mean_size": 10.3, "mean_absolute_difference_in_changes_between_members_as_percent_of_their_mean_size": 121.1}}}, {"quantity": "the reaction energy, in eV", "methods_and_checks": ["Plane-wave PAW DFT on slabs in the DFT code, with no zero-point terms. A learned potential proposed the structures, r²SCAN+rVV10 converged them, and any other method is a single point on those. This sort of step missed our check against measurements. Against a barrier that we estimated from the measured lifetime of SiH₃ on Si(001) and an assumed prefactor, with zero-point terms added and the lowest of our mechanisms, r²SCAN+rVV10 was 0.34 eV too low (36% of its size). On the same structures the error was 0.34 eV (37%) in HSE06-D3(BJ), 0.53 eV (56%) in rev-vdW-DF2, 0.40 eV (43%) in RPBE. RPBE has no dispersion term, so can put a state that dispersion binds, as it does a large adsorbed molecule, far too high. The methods' agreement is therefore also counted without it."], "members": [{"member": "the crystal's own, bridging neighbouring atoms of two dimers in one row (Si and Si)", "note": "Its own record lists a doubt.", "r²SCAN+rVV10": -0.42, "HSE06-D3(BJ)": -0.4, "rev-vdW-DF2": -0.58, "RPBE": -0.48}, {"member": "with its top layer of Ge, bridging neighbouring atoms of two dimers in one row (Ge and Ge)", "r²SCAN+rVV10": -0.28, "HSE06-D3(BJ)": -0.24, "rev-vdW-DF2": -0.21, "RPBE": -0.14}], "agreement": {"margin": 0.03, "all methods but RPBE": {"on_each_member's_sign": {"agree": 2, "disagree": 0}, "on_each_pair's_order": {"agree": 1, "disagree": 0}}, "all methods": {"on_each_member's_sign": {"agree": 2, "disagree": 0}, "on_each_pair's_order": {"agree": 1, "disagree": 0}}, "HSE06-D3(BJ) against r²SCAN+rVV10": {"on_each_member's_sign": {"agree": 2, "disagree": 0}, "on_each_pair's_order": {"agree": 1, "disagree": 0}, "mean_difference": 0.03, "mean_absolute_difference_as_percent_of_the_mean_size": 8.6, "mean_absolute_difference_in_changes_between_members_as_percent_of_their_mean_size": 14.3}, "rev-vdW-DF2 against r²SCAN+rVV10": {"on_each_member's_sign": {"agree": 2, "disagree": 0}, "on_each_pair's_order": {"agree": 1, "disagree": 0}, "mean_difference": -0.045, "mean_absolute_difference_as_percent_of_the_mean_size": 32.9, "mean_absolute_difference_in_changes_between_members_as_percent_of_their_mean_size": 164.3}, "RPBE against r²SCAN+rVV10": {"on_each_member's_sign": {"agree": 2, "disagree": 0}, "on_each_pair's_order": {"agree": 1, "disagree": 0}, "mean_difference": 0.04, "mean_absolute_difference_as_percent_of_the_mean_size": 28.6, "mean_absolute_difference_in_changes_between_members_as_percent_of_their_mean_size": 142.9}}}]}